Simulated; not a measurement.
{"formula": "CaCeCuS4", "space_group": "P2_1/m", "property": "electric field gradients and quadrupole couplings", "method": {"name": "r²SCAN", "program": "dft", "known_error": "In our tests on 74 crystals, none a known magnet or with a U, 83 quadrupole couplings lay typically 10% from the measured ones, but small ones can be far off, and in four salts with nearly degenerate d orbitals Fe's Mössbauer splittings were mostly 1.6 to 3 times too large."}, "notes": ["The gradients are for atoms at rest. Vzz is the tensor's principal value of largest size. A coupling is the size of eQVzz/h, for the isotope's tabulated quadrupole moment Q (Stone, IAEA, INDC(NDS)-0833, 2021). A site's number counts its element's sites in the structure's order.", "Spin–orbit coupling is left out, which can move the gradients at and beside Ce. In our tests it moved some heavy elements' by next to nothing, and Bi's in Bi₂Se₃ by over half.", "The gradients are those of the magnetic state, whose order, uneven filling of the orbitals or slight distortion can give a site a gradient or an asymmetry that the structure's symmetry forbids. Where it makes a site's atoms differ, the largest is given. An NQR line leaves out the hyperfine field of that order, which would split it.", "The remaining notes are on the crystal's structure and ground state.", "r²SCAN leaves the 4f electron of trivalent Ce at the Fermi level, which can make an insulator a metal. A partly filled 4f shell has several states in r²SCAN, and a calculation can end in one that is up to 0.1 eV per atom above the lowest."], "caution": "Some of these results are doubtful; see the notes after them.", "structure": {"cell": {"a": 6.766, "b": 5.52, "c": 8.055, "beta": 107.27}, "sites": [["Ca", "2e", 0.2206, 0.25, 0.4347], ["Ce", "2e", 0.2355, 0.25, 0.9334], ["Cu", "2e", 0.7453, 0.25, 0.8104], ["S", "2e", 0.9231, 0.25, 0.0949], ["S", "2e", 0.9354, 0.25, 0.6238], ["S", "4f", 0.4837, 0.5158, 0.7532]], "relaxed_in": "r²SCAN", "starting_structure": "a calculated one from the Alexandria database"}, "values": {"sites": {"Ca": {"Vzz_1e21_V_per_m2": 0.83, "asymmetry": 0.57, "isotope": "43Ca", "quadrupole_coupling_size_MHz": 0.819, "highest_NQR_line_MHz": 0.17}, "Ce": {"Vzz_1e21_V_per_m2": null}, "Cu": {"Vzz_1e21_V_per_m2": -4.25, "asymmetry": 0.88, "Vzz_axis": "at 75° to its shortest bond (to S)", "isotope": "63Cu", "quadrupole_coupling_size_MHz": 22.6, "highest_NQR_line_MHz": 12.7}, "S1": {"Vzz_1e21_V_per_m2": 2.96, "asymmetry": 0.8, "isotope": "33S", "quadrupole_coupling_size_MHz": 4.97, "highest_NQR_line_MHz": 2.74}, "S2": {"Vzz_1e21_V_per_m2": 4.48, "asymmetry": 0.11, "isotope": "33S", "quadrupole_coupling_size_MHz": 7.51, "highest_NQR_line_MHz": 3.76}, "S3": {"Vzz_1e21_V_per_m2": 14.8, "asymmetry": 0.22, "isotope": "33S", "quadrupole_coupling_size_MHz": 24.9, "highest_NQR_line_MHz": 12.5}}}, "ground_state": {"method": "r²SCAN", "program": "dft", "energy_above_hull_meV_per_atom": 67, "magnetic_order": "antiferromagnetic"}, "notes_on_the_results": {"notes": ["In 10²¹ V/m², Vzz comes out as −4.72 (asymmetry 0.96) at Ce. That isn't given as a value, since the f shell may be partly filled, and this calculation can't be relied on for which of its orbitals are filled.", "At Cu, a coarser mesh of k-points changes the gradient by 13%.", "At Ca, S1, S2 and S3, a coarser mesh of k-points may change the gradient by up to a quarter, or by 0.04 × 10²¹ V/m² where it is small.", "Where the asymmetry is near 1, Vzz's sign and axis say little.", "The remaining notes are on the crystal's structure and ground state.", "Only some starts reach its moments, and DFT often gives such a metal moments that the real one lacks, so this one's may not be real."]}, "run_times": {"this_property": ["r²SCAN single point with electric field gradients, with its SCF unconverged, 4 runs (28 atoms, spin-polarised): from 16 min (100 k-points) to 39 min (192 k-points) on 16 vCPUs, summing to 1.8 h.", "r²SCAN single point with electric field gradients, 2 runs (28 atoms, spin-polarised): 25 min (100 k-points) and 43 min (192 k-points) on 32 vCPUs (Intel Xeon).", "r²SCAN single point, with its SCF unconverged (28 atoms, 144 k-points, spin-polarised): 25 min on 16 vCPUs (Intel Xeon).", "r²SCAN single point (28 atoms, 144 k-points, spin-polarised): 52 min on 32 vCPUs (Intel Xeon).", "Together these used 99 vCPU-hours."]}}